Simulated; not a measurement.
{"formula": "K2Mn2CrO6", "space_group": "C2", "property": "orbital make-up of the electronic states", "method": {"name": "r²SCAN+U (U = 1.7 eV on Mn and 1 eV on Cr), with Löwdin's projections of the states", "program": "our DFT code", "known_error": "In our tests on eleven compounds of Cr to Ni, VASP's U, which acts on other orbitals than our DFT code's, gave the d states 1 to 9 points more of the valence edge, in one made the lowest empty state another band's, and moved the d states' centre up by up to 0.4 eV and the anion's p down by up to 0.6 in the five where those were compared, while another choice of orbitals often changes a share by 10 to 60% of itself."}, "notes": ["Our DFT code projects the states on free atoms' orbitals, made orthogonal by Löwdin's method, and our own script averages over energy, so counts and shares are approximate.", "A shell's centre is the mean energy of the middle 80% of its filled states, over all its element's atoms, and its marks are the means around their 10% and 90% points. Its count includes its share of the bonds, so a formally empty shell has one too.", "What a shell has below the lowest energy that is counted, as in the 2s bands of N, O and F, is left out, so its count can be short.", "Energies are from the valence-band top, and states are counted down to −12 eV, or −17 for K 3p. A shell may have gaps between its marks, so its centre is a mean and needn't be a level. Weight in a distant band can pull a mark far out, and the centre too.", "The U lowers the filled states of the shell that it acts on and raises the empty ones, so these figures depend on its size.", "The shares of the highest filled and the lowest empty state are means over any states that are degenerate with them. Those within 0.3 eV can differ, since a flatter band nearby can outweigh that state.", "The rest of the states lies in shells that aren't named, such as most elements' outer s, or in no orbital, as between the atoms. Most metals' empty p shells aren't projected on, so their neighbours' counts and shares take in part of that weight.", "The remaining notes are on the crystal's structure and ground state.", "In our tests on oxides, the gap in r²SCAN with a U missed measured ones by 0.5 eV on average, and was about as often too wide as too narrow.", "r²SCAN+U can choose the wrong magnetic order, or give one to a crystal that really has none.", "With a U, an order of the d orbitals can distort a crystal far more than it really does."], "caution": "The crystal's structure or ground state is in some doubt; see the notes after the results.", "structure": {"cell": {"a": 5.244, "b": 8.754, "c": 6.425, "beta": 106.67}, "sites": [["K", "2a", 0, 0, 0], ["K", "2a", 0, 0.3381, 0], ["Mn", "2b", 0, 0.5004, 0.5], ["Mn", "2b", 0, 0.833, 0.5], ["Cr", "2b", 0, 0.1704, 0.5], ["O", "4c", 0.1974, 0.3427, 0.672], ["O", "4c", 0.2174, 0.6664, 0.6607], ["O", "4c", 0.2285, 0.9993, 0.6591]], "relaxed_in": "r²SCAN+U (U = 1.7 eV on Mn and 1 eV on Cr)", "starting_structure": "a calculated one from the Alexandria database"}, "values": {"filled_shells": {"K 3p": {"electrons_per_atom": 5.9, "centre_eV": -13.65, "lower_mark_eV": -14.4, "upper_mark_eV": -13.2}, "Mn 3d": {"electrons_per_atom": 4.9, "centre_eV": -4.34, "lower_mark_eV": -6.3, "upper_mark_eV": -1.7}, "Cr 3d": {"electrons_per_atom": 4.1, "centre_eV": -2.5, "lower_mark_eV": -5.5, "upper_mark_eV": -0.7}, "O 2p": {"electrons_per_atom": 5.0, "centre_eV": -3.67, "lower_mark_eV": -5.7, "upper_mark_eV": -1.8}}, "shares_within_0.3_eV_of_the_valence_band_top_percent": {"O 2p": 52, "Mn 3d": 42, "Cr 3d": 2, "the rest": 4}, "shares_within_0.3_eV_of_the_conduction_band_bottom_percent": {"Mn 3d": 53, "O 2p": 37, "Cr 3d": 3, "the rest": 6}, "shares_of_the_highest_filled_state_percent": {"O 2p": 54, "Mn 3d": 42, "Cr 3d": 2, "the rest": 3}, "shares_of_the_lowest_empty_state_percent": {"Mn 3d": 49, "O 2p": 38, "Cr 3d": 4, "the rest": 9}, "other_spins_edge_below_the_valence_band_top_eV": 0.47, "other_spins_edge_above_the_conduction_band_bottom_eV": 0.14, "top_and_bottom_have_opposite_spins": true}, "ground_state": {"method": "r²SCAN+U", "program": "our DFT code", "energy_above_hull_meV_per_atom": 22, "magnetic_order": "ferrimagnetic", "kind_of_order_is_decided_in_this_method": false}, "notes_on_the_results": {"notes": ["The highest energy at which K 3p holds most of the states is −13.09 eV, and the next band begins 6.10 eV above that.", "The remaining notes are on the crystal's structure and ground state.", "The crystal's relaxation began in space group C2/m with 11 atoms in the primitive cell, and didn't keep that symmetry.", "Against the structure on which the magnetic orders were first compared, the lowest one's relaxation shifts atoms by up to 0.10 Å.", "The electrons with a U may settle in several states, and this is the lowest that a search found in this cell."]}, "run_times": {"this_property": ["Our DFT code, r²SCAN+U single point with density of states (11 atoms, 144 k-points, 1,521-point k-mesh for the density of states, spin-polarised): 1.9 min on 16 vCPUs (Intel Xeon)."]}}